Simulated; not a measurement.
{"series": "Guests put into the same voids of amorphous Ta₃₆Si₁₄N₅₀, in which only the guest changes", "guest": "Bi", "host": "amorphous Ta₃₆Si₁₄N₅₀", "what": "One extra Bi atom, put in turn into each cell's roomiest void and the roomiest that lies 4.5 Å or more from that, and the lowest way that was found out of the place in which it comes to rest. That can be the site of a host atom, which it has pushed away. These are single hops, often uphill or with neighbours moving too, and not a path across the film.", "method": "Plane-wave PAW DFT in our DFT code, in neutral cells at the host's own lattice, with a Gaussian smearing of 0.1 eV and no vibrational terms. r²SCAN relaxed the atoms to about 0.025 eV/Å, and ran climbing-image elastic bands to 0.06, at the one k-point (¼, ¼, ¼) and without the program's default test that a top has only one unstable direction. Its energies are single points with a search for lower electronic states, on a shifted 2×2×2 mesh, with a smooth cutoff centred on 510 eV, and are extrapolated to no smearing. PBEsol and RPBE have the same structures, scaled to the host's volume in that functional, with no relaxation or search of their own, so a very low barrier can come out negative. They start from r²SCAN's state, or for a foreign guest from V to Ni afresh, with a moment on it.", "search": "The learned potential PET-MAD-S 1.6 let the guest fall, up to six times, to any lower state that it found within 2 Å or behind a barrier under 0.3 eV. It then pulled it in up to 16 directions until it rested in a well 2 Å or more away, and relaxed up to six of those paths. r²SCAN ran up to four of the lowest. From r²SCAN's start, another learned potential then made bands to up to 32 points around the guest, and r²SCAN ran up to three of the lowest. Where r²SCAN met a lower start, both searches proposed again from there, for up to six rounds in all. r²SCAN's lowest band from the last start that moves the guest 1.8 Å or more is given, with any that ends in a well preferred.", "definitions": "The solution energy is the cell's with the guest, less the host's and that of an atom of the guest's element. Where the host relaxed to a lower state once the guest was taken out, that state is the reference (host_settled_by_eV). The barrier is the path's top over its start, and the top over the element is the sum of those two. Any settling of the glass along the path counts in its top and end. Where the guest's resting place includes the chief moves of a still lower state, which the same cell reached once a guest was taken out in another run, that one is the reference (host_settled_in_another_run_by_eV). An element's reference is its crystal, relaxed in each functional: rhombohedral Bi. A rate is (kT/h) exp(−barrier/kT), with that prefactor assumed, for a guest that is already at the start. It ignores the hop back, and so is no rate of diffusion. Neighbours lie within 0.45 Å of the sum of the two covalent radii. Charges and volumes are Bader's, and are null where the program warned of unstable basins at or beside the guest, and for Be, whose charges proved erratic. Moments are Hirshfeld's, and in a host that is otherwise no magnet a small one on the cell alone may be an artefact. atoms_near lists those within 3.6 Å of the guest, by their x, y and z from it in Å. band is at the one k-point, and gives each image's distance of the guest from its start in Å, and its energy in eV. Of the other bands, an unfinished one was usually stopped as too high, so its top is no saddle, and one to no well ends under 0.05 eV below its top. band's_warnings are the program's own codes. estimated_change_at_a_relaxed_volume_eV comes from the pressures and the bulk modulus, and isn't included in any value.", "lab_check": "This missed its check. It rests on three loose measurements of Cu's activation energy, with a mark of 25% on average. The last probably includes the energy of solution, and our mean top over the element is 58% under it. We found no value that we could use for amorphous Ta–N, Ta–Si–N, Ti–Si–N, W–N or a carbide. In 32 scored cases in metallic glasses the same barrier was on average 53% off, and too low in all. So these single hops' barriers and rates shouldn't be taken for those of long-range diffusion. No solution energy was checked.", "known_errors": "Sites differ, so in nitrides and carbides a case's mean solution energy has a standard error of about 0.24 eV (34% of its typical size), and its mean barrier one of 0.23 eV (18%). In other hosts those are 0.16 eV (26%) and 0.18 eV (16%). A missed path leaves a barrier too high, and a missed site leaves a solution energy too high and usually its barrier too low. A settling of the glass that no run exposed counts as binding, and leaves a solution energy too low. The later rounds of the search lowered the first round's top by over 0.1 eV in 161 of 791 voids. In 5% of hops the motion across the top is chiefly the host's, so the barrier of the guest's own step may differ. In 15 cases, a search twice as hard from another seed moved 90 solution energies by a mean of 0.24 eV (31% of their mean size): 22 down and 14 up by over 0.1 eV, and at worst by 2.0. It moved 88 barriers by a mean of 0.29 eV (22% of their mean size): 22 down and 24 up by over 0.1 eV, and at worst by 2.5. It moved those 15 cases' mean barriers by a mean of 0.16 eV (12% of their mean size). Going from the one k-point to the mesh moved 1309 barriers of voids and vacancies by a mean of 0.05 eV (5% of their mean size), and a 3×3×3 mesh then moved 16 voids' barriers by a mean of 0.02 eV (1% of their mean size). VASP's r²SCAN, on the same structures, differed from 23 barriers by a mean of 0.005 eV (0.5% of their mean size). The test of a top's order left 13 voids' barriers unchanged, 12 of them in metallic glasses. Three more, in trial cells of nitrides, gave no comparison, as the repeat found a lower start. No larger cell was tried.", "the_host": {"cells": "3 periodic cells with no surface, chosen from four or five for a low energy and no strong Bragg peak, though so small a cell can be partly ordered or demixed. Learned potentials quenched them from the melt (NEP89, under 1 GPa, at about 500 K/ps; PET-MAD-S 1.6 at about 200 K/ps), with springs to keep hot anions from pairing. The learned PET-MAD-S 1.6 annealed each briefly and kept whichever of 320 or more local disturbances, swaps of unlike atoms among them, lowered it, and r²SCAN relaxed it to about zero stress. Such a glass can still settle further, and a deposited film can be more porous, less pure or crystalline.", "atoms_in_a_cell": {"N": 56, "Si": 16, "Ta": 40}, "in_r²SCAN_without_spin": {"density_g_cm3": 10.23, "one_cell's_rough_bulk_modulus_GPa": 190, "states_at_the_Fermi_level_per_eV_and_atom": 0.2}}, "over_the_voids": {"solution_energy_eV": {"count": 6, "mean": {"r²SCAN": 2.65, "PBEsol": 1.83, "RPBE": 2.61}, "r²SCAN's_range": [1.71, 3.4], "r²SCAN's_standard_error": 0.28, "methods'_agreement_beyond_0.05_eV": {"on_each_member's_sign": {"agree": 6, "disagree": 0}, "on_each_pair's_order": {"agree": 12, "disagree": 1, "too_close_to_tell": 2}}}, "barrier_eV": {"count": 6, "mean": {"r²SCAN": 2.3, "PBEsol": 2.11, "RPBE": 2.07}, "r²SCAN's_range": [1.14, 3.6], "r²SCAN's_standard_error": 0.38, "methods'_agreement_beyond_0.05_eV": {"on_each_member's_sign": {"agree": 6, "disagree": 0}, "on_each_pair's_order": {"agree": 13, "disagree": 1, "too_close_to_tell": 1}}}, "top_over_the_element_eV": {"count": 6, "mean": {"r²SCAN": 4.95, "PBEsol": 3.93, "RPBE": 4.68}, "r²SCAN's_range": [3.86, 6.6], "r²SCAN's_standard_error": 0.41, "methods'_agreement_beyond_0.05_eV": {"on_each_member's_sign": {"agree": 6, "disagree": 0}, "on_each_pair's_order": {"agree": 14, "disagree": 1}}}}, "voids": [{"cell": 1, "doubts": ["Some of these results are doubtful; see the notes after them."], "solution_energy_eV": {"r²SCAN": 1.71, "PBEsol": 1.17, "RPBE": 2.13}, "barrier_eV": {"r²SCAN": 2.15, "PBEsol": 1.99, "RPBE": 1.74}, "top_over_the_element_eV": {"r²SCAN": 3.86, "PBEsol": 3.15, "RPBE": 3.87}, "end_over_start_eV": {"r²SCAN": 2.11, "PBEsol": 2.11, "RPBE": 1.73}, "log10_of_the_hop's_rate_per_s": {"100 °C": {"r²SCAN": -16.1, "PBEsol": -13.9, "RPBE": -10.7, "spread": 5.4}, "400 °C": {"r²SCAN": -2.9, "PBEsol": -1.7, "RPBE": 0.1, "spread": 3.0}}, "in_r²SCAN": {"start's_distance_from_the_void_Å": 0.4, "at_the_start": {"neighbours": {"N": {"count": 1, "shortest_Å": 2.27, "mean_Å": 2.27}, "Si": {"count": 1, "shortest_Å": 2.99, "mean_Å": 2.99}, "Ta": {"count": 6, "shortest_Å": 2.93, "mean_Å": 3.12}}, "charge_e": 0.24, "volume_Å³": 23.2, "moment_μB": 0.0, "atoms_near": "N -0.17 1.35 1.82; N 1.09 0.16 -2.49; N 0.61 -2.44 -1.16; N -1.96 -0.72 -1.96; Ta -2.71 0.83 -0.75; Si 1.80 -1.37 -1.96; Ta 1.22 2.60 0.92; Si -1.85 1.47 1.96; Ta -0.07 2.08 -2.26; Ta 1.45 0.31 2.71; N -2.67 -0.01 1.59; Ta 3.05 0.66 0.03; Si -2.16 -1.65 1.78; N 2.16 2.30 -1.02; N -0.73 -2.01 2.62; N -0.19 3.38 -0.39; N 2.90 -0.62 1.69; N 3.10 -1.20 -0.83; Ta -1.52 -2.60 -1.77"}, "host_atoms_displaced_over_1_Å_at_the_start": {"N": 1}, "rise_in_the_cell's_pressure_on_insertion_GPa": 0.38, "estimated_change_at_a_relaxed_volume_eV": {"solution_energy": -0.01, "barrier": -0.09}, "at_the_top": {"neighbours": {"N": {"count": 3, "shortest_Å": 2.2, "mean_Å": 2.38}, "Si": {"count": 1, "shortest_Å": 2.79, "mean_Å": 2.79}, "Ta": {"count": 4, "shortest_Å": 2.73, "mean_Å": 3.11}}, "charge_e": 0.92, "volume_Å³": 21.6, "moment_μB": 0.0, "atoms_near": "N -2.06 -0.32 0.70; N -0.15 -2.31 -0.35; N 2.06 1.60 0.02; Ta 0.62 2.46 1.03; Si 0.13 -1.87 -2.06; N 2.63 -1.01 0.80; N -0.59 -0.49 -2.85; Ta 2.84 -0.12 -1.07; N -0.99 2.99 -0.22; Ta -1.78 -2.30 1.34; N 1.87 -1.89 -1.82; N 1.84 0.97 -2.49; N 1.47 1.22 2.66; Si 2.61 0.11 2.11; N -0.98 2.05 2.52; Si -3.46 0.22 -0.06; Ta -1.84 0.00 2.95"}, "moving_most_across_the_top": "the guest", "at_the_end": {"neighbours": {"N": {"count": 2, "shortest_Å": 2.2, "mean_Å": 2.21}, "Ta": {"count": 5, "shortest_Å": 2.85, "mean_Å": 3.1}}, "charge_e": 0.81, "volume_Å³": 22.0, "moment_μB": 0.0}, "jump_Å": 3.53, "neighbours_left_behind": 7, "other_atoms_that_moved_over_1_Å": [], "band": [[0.0, 0.0], [0.0, 0.06], [0.1, 0.08], [0.2, 0.24], [0.5, 0.49], [1.2, 0.82], [1.6, 1.26], [2.2, 1.75], [2.9, 2.2], [3.1, 2.19], [3.5, 2.1]], "other_bands'_tops_eV": ["2.27", "2.34", "2.35 (to no well)", "2.49 (unfinished)", "3.60 (unfinished)", "3.76 (unfinished)"], "moved_with_spin": false, "rise_in_the_cell's_pressure_from_start_to_top_GPa": 1.26}, "notes_on_the_results": {"doubts": ["The end lies under 0.05 eV below the top, on the band or in the single points, so the guest may fall straight back."]}}, {"cell": 1, "doubts": ["Some of these results are doubtful; see the notes after them."], "solution_energy_eV": {"r²SCAN": 2.66, "PBEsol": 2.01, "RPBE": 2.75}, "barrier_eV": {"r²SCAN": 2.09, "PBEsol": 1.9, "RPBE": 1.89}, "top_over_the_element_eV": {"r²SCAN": 4.76, "PBEsol": 3.9, "RPBE": 4.63}, "end_over_start_eV": {"r²SCAN": 2.08, "PBEsol": 1.95, "RPBE": 1.87}, "log10_of_the_hop's_rate_per_s": {"100 °C": {"r²SCAN": -15.4, "PBEsol": -12.7, "RPBE": -12.6, "spread": 2.8}, "400 °C": {"r²SCAN": -2.5, "PBEsol": -1.1, "RPBE": -1.0, "spread": 1.5}}, "host_settled_by_eV": {"r²SCAN": 1.11}, "in_r²SCAN": {"start's_distance_from_the_void_Å": 0.8, "at_the_start": {"neighbours": {"N": {"count": 2, "shortest_Å": 2.18, "mean_Å": 2.41}, "Si": {"count": 1, "shortest_Å": 2.9, "mean_Å": 2.9}, "Ta": {"count": 6, "shortest_Å": 2.87, "mean_Å": 3.27}}, "charge_e": 0.74, "volume_Å³": 21.7, "moment_μB": 0.0, "atoms_near": "N -1.74 1.29 -0.22; N 2.47 0.91 0.01; N -1.27 -2.27 0.94; N 1.97 -1.93 0.71; Ta -0.98 2.36 1.32; Si 2.63 -0.38 1.16; N 1.24 -0.24 -2.68; N -2.18 -0.64 -2.02; Ta -0.45 -1.38 -2.73; Si -3.03 0.38 -0.88; Si 0.68 1.47 -2.76; Ta 0.39 -3.19 0.29; N 1.91 0.17 2.63; N -1.39 1.07 2.79; Ta 1.62 2.86 -0.57; N 0.66 -2.78 -1.79; Ta 0.17 0.09 3.46"}, "host_atoms_displaced_over_1_Å_at_the_start": {"N": 1, "Si": 1, "Ta": 1}, "rise_in_the_cell's_pressure_on_insertion_GPa": 1.63, "estimated_change_at_a_relaxed_volume_eV": {"solution_energy": -0.01, "barrier": -0.03}, "at_the_top": {"neighbours": {"N": {"count": 3, "shortest_Å": 2.25, "mean_Å": 2.36}, "Si": {"count": 2, "shortest_Å": 2.83, "mean_Å": 2.9}, "Ta": {"count": 4, "shortest_Å": 2.87, "mean_Å": 3.12}}, "charge_e": 0.73, "volume_Å³": 23.7, "moment_μB": 0.0, "atoms_near": "N -0.46 -2.17 -0.39; N -0.62 1.71 -1.38; N -0.22 1.85 1.72; Si -2.15 -1.79 -0.38; Ta 1.21 0.65 2.52; N 0.27 -1.16 2.69; Ta 0.08 2.95 0.07; Si -1.98 0.84 -2.06; N -2.88 -0.37 -1.10; Ta 1.39 -2.74 -0.89; N 2.86 -1.42 -0.40; N 2.81 0.71 1.51; N -1.15 -0.15 -3.23; Ta -0.21 -3.09 1.51; N -2.33 -2.18 1.30; Si 3.45 0.15 -0.02"}, "moving_most_across_the_top": "the guest", "at_the_end": {"neighbours": {"N": {"count": 3, "shortest_Å": 2.27, "mean_Å": 2.36}, "Si": {"count": 2, "shortest_Å": 2.76, "mean_Å": 2.89}, "Ta": {"count": 5, "shortest_Å": 2.78, "mean_Å": 3.16}}, "charge_e": 0.74, "volume_Å³": 23.2, "moment_μB": 0.0}, "jump_Å": 2.09, "neighbours_left_behind": 5, "other_atoms_that_moved_over_1_Å": [], "band": [[0.0, 0.0], [0.3, 0.06], [0.7, 0.44], [1.2, 1.56], [1.6, 2.18], [1.8, 2.15], [2.1, 2.12]], "other_bands'_tops_eV": ["2.26", "2.26", "2.26", "2.47", "3.04 (unfinished)"], "moved_with_spin": false, "rise_in_the_cell's_pressure_from_start_to_top_GPa": 0.48}, "notes_on_the_results": {"doubts": ["The end lies under 0.05 eV below the top, on the band or in the single points, so the guest may fall straight back.", "The host settled by 1.1 eV around this guest, so its cell is no longer quite the one that other guests met."]}}, {"cell": 2, "solution_energy_eV": {"r²SCAN": 3.39, "PBEsol": 2.46, "RPBE": 3.21}, "barrier_eV": {"r²SCAN": 1.14, "PBEsol": 0.8, "RPBE": 0.95}, "top_over_the_element_eV": {"r²SCAN": 4.53, "PBEsol": 3.25, "RPBE": 4.16}, "end_over_start_eV": {"r²SCAN": -0.16, "PBEsol": -0.15, "RPBE": -0.29}, "log10_of_the_hop's_rate_per_s": {"100 °C": {"r²SCAN": -2.5, "PBEsol": 2.1, "RPBE": 0.0, "spread": 4.6}, "400 °C": {"r²SCAN": 4.6, "PBEsol": 7.2, "RPBE": 6.0, "spread": 2.6}}, "host_settled_in_another_run_by_eV": {"r²SCAN": 0.68}, "in_r²SCAN": {"start's_distance_from_the_void_Å": 0.9, "at_the_start": {"neighbours": {"N": {"count": 3, "shortest_Å": 2.31, "mean_Å": 2.36}, "Ta": {"count": 7, "shortest_Å": 2.95, "mean_Å": 3.24}}, "charge_e": 0.92, "volume_Å³": 20.0, "moment_μB": 0.0, "atoms_near": "N -0.49 1.63 -1.56; N 0.98 -1.29 1.75; N 2.31 -0.05 -0.58; N -0.86 1.20 2.36; N -2.63 0.89 0.35; Ta 1.05 0.25 -2.74; Ta -2.37 0.54 -1.70; N -1.92 -2.12 0.91; Ta 2.61 0.02 1.53; Si -1.90 2.12 1.30; Ta 0.81 3.09 -0.58; N -0.95 -0.37 -3.12; Si 0.90 -2.65 -1.89; Ta 0.36 -0.08 3.38; Si 2.78 -1.40 -1.52; Ta -0.51 -2.61 2.27; N -0.94 3.41 0.63; Ta 0.59 2.79 2.20"}, "host_atoms_displaced_over_1_Å_at_the_start": {"Si": 1}, "rise_in_the_cell's_pressure_on_insertion_GPa": 2.05, "estimated_change_at_a_relaxed_volume_eV": {"solution_energy": -0.11, "barrier": 0.02}, "at_the_top": {"neighbours": {"N": {"count": 3, "shortest_Å": 2.26, "mean_Å": 2.47}, "Si": {"count": 2, "shortest_Å": 2.61, "mean_Å": 2.76}, "Ta": {"count": 5, "shortest_Å": 2.85, "mean_Å": 3.1}}, "charge_e": null, "moment_μB": 0.0, "atoms_near": "N 0.55 0.55 2.12; N -0.96 -1.27 -1.97; N 1.98 1.67 -0.30; Si 0.75 -0.45 -2.46; Ta -2.49 -1.34 -0.38; N -2.44 -0.44 1.42; Si 2.61 0.35 -1.23; Ta -0.94 -0.86 2.68; N 0.56 -2.26 2.04; Ta 0.54 2.11 -2.22; Ta 2.08 -2.40 0.37; N -1.33 1.42 -2.75; Ta 2.23 1.78 1.82; Si -2.01 -0.16 -2.86; N -3.19 0.27 -1.61"}, "moving_most_across_the_top": "the guest", "at_the_end": {"neighbours": {"N": {"count": 1, "shortest_Å": 2.61, "mean_Å": 2.61}, "Si": {"count": 2, "shortest_Å": 2.63, "mean_Å": 2.74}, "Ta": {"count": 5, "shortest_Å": 2.84, "mean_Å": 3.05}}, "charge_e": null, "moment_μB": 0.0}, "jump_Å": 3.62, "neighbours_left_behind": 9, "other_atoms_that_moved_over_1_Å": ["Ta 1.7", "N 1.0"], "band": [[0.0, 0.0], [0.8, 0.33], [1.3, 0.83], [1.8, 1.06], [2.2, 0.68], [2.5, 0.04], [2.8, -0.27], [3.0, -0.12], [3.1, 0.04], [3.4, 0.05], [3.6, -0.07]], "band's_warnings": ["neb_end_point"], "other_bands'_tops_eV": ["1.07", "1.07", "2.57 (unfinished)"], "moved_with_spin": false, "rise_in_the_cell's_pressure_from_start_to_top_GPa": -0.27}}, {"cell": 2, "solution_energy_eV": {"r²SCAN": 3.4, "PBEsol": 2.24, "RPBE": 3.16}, "barrier_eV": {"r²SCAN": 3.2, "PBEsol": 3.03, "RPBE": 2.81}, "top_over_the_element_eV": {"r²SCAN": 6.6, "PBEsol": 5.27, "RPBE": 5.96}, "end_over_start_eV": {"r²SCAN": 3.14, "PBEsol": 2.99, "RPBE": 2.78}, "log10_of_the_hop's_rate_per_s": {"100 °C": {"r²SCAN": -30.3, "PBEsol": -28.1, "RPBE": -25.0, "spread": 5.3}, "400 °C": {"r²SCAN": -10.8, "PBEsol": -9.6, "RPBE": -7.9, "spread": 2.9}}, "host_settled_in_another_run_by_eV": {"r²SCAN": 1.14}, "in_r²SCAN": {"start's_distance_from_the_void_Å": 0.4, "at_the_start": {"neighbours": {"N": {"count": 2, "shortest_Å": 2.42, "mean_Å": 2.42}, "Si": {"count": 1, "shortest_Å": 3.02, "mean_Å": 3.02}, "Ta": {"count": 6, "shortest_Å": 2.95, "mean_Å": 3.05}}, "charge_e": 0.33, "volume_Å³": 21.6, "moment_μB": 0.0, "atoms_near": "N 0.50 0.51 2.31; N -1.25 -1.82 -1.01; N 1.02 -1.09 -2.33; N 1.63 2.25 0.68; N -1.30 2.44 -0.84; Ta 2.16 -1.93 -0.53; Ta 2.42 0.62 1.62; N -1.56 -1.76 1.89; Si -0.74 -1.23 -2.65; Ta -0.47 -2.97 0.51; Ta -1.60 0.16 2.62; Ta -2.94 -0.79 -0.50; Ta 0.83 2.77 -1.21; N -2.02 0.05 -2.43; Si -1.70 1.72 -2.38; Si 3.18 0.47 -1.16; N -1.72 2.25 1.97; N 2.83 -1.39 1.45; Si -2.50 2.38 0.40; N 2.29 1.63 -2.20"}, "host_atoms_displaced_over_1_Å_at_the_start": {"N": 4, "Si": 1}, "rise_in_the_cell's_pressure_on_insertion_GPa": 2.42, "estimated_change_at_a_relaxed_volume_eV": {"solution_energy": -0.09, "barrier": -0.14}, "at_the_top": {"neighbours": {"N": {"count": 3, "shortest_Å": 2.22, "mean_Å": 2.38}, "Si": {"count": 2, "shortest_Å": 2.9, "mean_Å": 2.92}, "Ta": {"count": 4, "shortest_Å": 2.78, "mean_Å": 3.05}}, "charge_e": 0.77, "volume_Å³": 21.4, "moment_μB": 0.0, "atoms_near": "N 0.64 -1.69 -1.29; N 0.22 -1.27 2.07; N -0.20 0.40 -2.44; N -2.09 1.73 0.31; Ta -2.76 -0.35 -0.13; N 0.48 2.69 -0.74; Si 1.20 -0.68 -2.55; Si -0.72 2.81 0.52; Ta 0.23 0.67 2.88; Ta 1.29 -2.63 0.46; Si 0.11 2.08 -2.35; N -1.77 0.64 2.74; N 0.07 2.66 2.08; N -2.25 -2.53 0.72; N 2.23 0.90 2.51; Ta -1.90 -1.44 2.54"}, "moving_most_across_the_top": "the guest", "at_the_end": {"neighbours": {"N": {"count": 4, "shortest_Å": 2.12, "mean_Å": 2.38}, "Si": {"count": 1, "shortest_Å": 2.88, "mean_Å": 2.88}, "Ta": {"count": 5, "shortest_Å": 2.75, "mean_Å": 3.11}}, "charge_e": 0.85, "volume_Å³": 20.2, "moment_μB": 0.0}, "jump_Å": 2.26, "neighbours_left_behind": 5, "other_atoms_that_moved_over_1_Å": ["Ta 2.0", "N 1.1", "N 1.1"], "band": [[0.0, 0.0], [0.1, 0.47], [0.2, 1.67], [0.6, 2.69], [1.8, 3.37], [2.2, 3.01], [2.3, 3.13]], "band's_warnings": ["neb_end_point"], "other_bands'_tops_eV": ["3.07 (to no well)", "5.29 (unfinished)", "8.15 (unfinished)"], "moved_with_spin": false, "rise_in_the_cell's_pressure_from_start_to_top_GPa": 1.22}}, {"cell": 3, "doubts": ["Some of these results are doubtful; see the notes after them."], "solution_energy_eV": {"r²SCAN": 2.08, "PBEsol": 1.13, "RPBE": 1.94}, "barrier_eV": {"r²SCAN": 3.6, "PBEsol": 3.42, "RPBE": 3.31}, "top_over_the_element_eV": {"r²SCAN": 5.68, "PBEsol": 4.55, "RPBE": 5.25}, "end_over_start_eV": {"r²SCAN": 1.27, "PBEsol": 1.01, "RPBE": 1.1}, "log10_of_the_hop's_rate_per_s": {"100 °C": {"r²SCAN": -35.7, "PBEsol": -33.4, "RPBE": -31.8, "spread": 3.9}, "400 °C": {"r²SCAN": -13.8, "PBEsol": -12.5, "RPBE": -11.6, "spread": 2.2}}, "in_r²SCAN": {"start's_distance_from_the_void_Å": 1.1, "at_the_start": {"neighbours": {"Si": {"count": 1, "shortest_Å": 2.78, "mean_Å": 2.78}, "Ta": {"count": 6, "shortest_Å": 2.86, "mean_Å": 3.1}}, "charge_e": -0.46, "volume_Å³": 27.4, "moment_μB": 0.0, "atoms_near": "Si -1.68 -1.68 1.45; N -1.32 -0.42 -2.45; Ta 1.56 -0.21 2.39; Ta -1.76 1.55 -1.67; N -0.43 -1.33 2.69; Ta 2.25 -2.06 -0.63; Ta -0.61 2.42 2.04; N -1.72 2.74 0.19; Ta 2.41 2.18 0.24; N 2.11 -0.93 -2.31; Ta 0.35 -1.40 -2.96; N 2.17 1.92 -1.74; N 0.96 -3.35 0.41; Si 3.57 -0.09 0.39"}, "host_atoms_displaced_over_1_Å_at_the_start": {"N": 2, "Ta": 1}, "rise_in_the_cell's_pressure_on_insertion_GPa": 2.01, "estimated_change_at_a_relaxed_volume_eV": {"solution_energy": -0.11, "barrier": -0.2}, "at_the_top": {"neighbours": {"Ta": {"count": 6, "shortest_Å": 2.92, "mean_Å": 3.2}}, "charge_e": -0.53, "volume_Å³": 31.1, "moment_μB": 0.0, "atoms_near": "Ta 2.14 0.61 1.90; N -0.87 0.22 -2.78; Ta 0.05 2.73 1.17; Ta 2.62 -1.31 -1.06; N 1.48 -2.83 -0.07; Ta -1.25 2.15 -2.04; Si 0.04 -3.11 -1.13; Si -3.19 0.59 -1.18; Si 1.26 -2.74 1.67; Ta 0.73 -0.81 -3.32; N -1.88 2.13 2.05; Ta -3.21 0.70 1.26; N 2.28 -1.48 2.28; N -1.23 3.37 -0.30"}, "moving_most_across_the_top": "Si, 3.6 Å from the guest", "at_the_end": {"neighbours": {"Ta": {"count": 6, "shortest_Å": 2.98, "mean_Å": 3.15}}, "charge_e": -0.52, "volume_Å³": 30.8, "moment_μB": 0.0}, "jump_Å": 2.23, "neighbours_left_behind": 6, "other_atoms_that_moved_over_1_Å": ["Si 4.6", "N 2.8"], "band": [[0.0, 0.0], [0.3, 0.43], [0.3, 0.99], [0.6, 1.59], [0.9, 3.68], [0.9, 3.46], [1.0, 2.51], [0.9, 1.69], [2.2, 1.87], [2.3, 1.73], [2.2, 1.38]], "moved_with_spin": false, "rise_in_the_cell's_pressure_from_start_to_top_GPa": 1.51}, "notes_on_the_results": {"doubts": ["The motion across the top is chiefly that of other atoms, so the barrier of the hopping atom's own step may differ."]}}, {"cell": 3, "took_the_site_of_a_host_atom": "N", "solution_energy_eV": {"r²SCAN": 2.65, "PBEsol": 1.95, "RPBE": 2.49}, "barrier_eV": {"r²SCAN": 1.63, "PBEsol": 1.5, "RPBE": 1.74}, "top_over_the_element_eV": {"r²SCAN": 4.28, "PBEsol": 3.45, "RPBE": 4.23}, "end_over_start_eV": {"r²SCAN": 1.5, "PBEsol": 1.26, "RPBE": 1.55}, "log10_of_the_hop's_rate_per_s": {"100 °C": {"r²SCAN": -9.2, "PBEsol": -7.3, "RPBE": -10.6, "spread": 3.3}, "400 °C": {"r²SCAN": 0.9, "PBEsol": 1.9, "RPBE": 0.2, "spread": 1.7}}, "in_r²SCAN": {"start's_distance_from_the_void_Å": 2.0, "at_the_start": {"neighbours": {"Ta": {"count": 5, "shortest_Å": 2.74, "mean_Å": 2.95}}, "charge_e": -0.34, "volume_Å³": 26.0, "moment_μB": 0.0, "atoms_near": "Ta -0.30 2.03 -1.81; Ta 1.77 -2.00 0.79; N 0.65 -1.26 2.42; Ta 0.95 -0.91 -2.49; Ta -2.13 -0.59 -1.82; N -1.79 0.64 2.20; N -2.36 1.49 -1.22; N -1.93 -2.04 1.31; Si -0.52 -0.14 3.07; N 2.38 -1.70 -1.18; Si -1.88 -2.73 -0.32; Si -2.82 -0.62 1.66; N 0.74 0.94 -3.22; Si 0.71 3.38 0.13; N 2.48 2.27 0.95; Ta -1.94 2.95 0.41; N 3.27 -0.49 1.39"}, "host_atoms_displaced_over_1_Å_at_the_start": {"N": 2}, "rise_in_the_cell's_pressure_on_insertion_GPa": 4.25, "estimated_change_at_a_relaxed_volume_eV": {"solution_energy": -0.44, "barrier": 0.15}, "at_the_top": {"neighbours": {"N": {"count": 1, "shortest_Å": 2.4, "mean_Å": 2.4}, "Si": {"count": 1, "shortest_Å": 2.59, "mean_Å": 2.59}, "Ta": {"count": 5, "shortest_Å": 2.79, "mean_Å": 3.14}}, "charge_e": 0.03, "volume_Å³": 26.1, "moment_μB": 0.0, "atoms_near": "N -1.27 -0.18 2.02; Si 0.94 -2.14 1.11; N -0.09 0.39 -2.66; Ta -1.87 1.58 -1.34; Ta 2.49 0.01 1.47; Ta 1.89 0.63 -2.10; N 3.17 0.38 -0.40; Si -2.14 1.29 2.16; N -2.61 -1.97 0.52; N 1.36 0.79 2.92; Si -1.98 -1.78 2.14; N -3.10 1.31 0.67; N -0.89 -2.64 -2.09; Ta 1.06 -2.06 -2.71; Ta 0.07 -1.06 3.41"}, "moving_most_across_the_top": "N, 2.7 Å from the guest", "at_the_end": {"neighbours": {"N": {"count": 1, "shortest_Å": 2.55, "mean_Å": 2.55}, "Si": {"count": 1, "shortest_Å": 2.52, "mean_Å": 2.52}, "Ta": {"count": 6, "shortest_Å": 2.84, "mean_Å": 3.21}}, "charge_e": -0.06, "volume_Å³": 26.4, "moment_μB": 0.0}, "jump_Å": 2.47, "neighbours_left_behind": 2, "other_atoms_that_moved_over_1_Å": ["Si 2.2"], "band": [[0.0, 0.0], [0.1, 0.01], [0.5, 0.13], [0.9, 1.49], [1.6, 1.32], [2.1, 1.67], [2.5, 1.56]], "band's_warnings": ["neb_end_point"], "other_bands'_tops_eV": ["1.91 (unfinished)"], "moved_with_spin": false, "rise_in_the_cell's_pressure_from_start_to_top_GPa": -0.84}}], "run_times": ["a search for paths on the learned potential PET-MAD-S 1.6 (113 atoms): 5,942 s on 16 vCPUs (AMD EPYC).", "r²SCAN relaxations and elastic bands in our DFT code, for a guest in a void, 17 runs (113 atoms): 29 to 297 s each on one H100.", "searches for saddles and their ends with a learned potential, and not DFT, 8 runs (113 atoms): 16 to 144 s each on one shared H100.", "a search for paths on the learned potential PET-MAD-S 1.6, 4 runs (113 atoms): 1,802 to 2,281 s each on 4 vCPUs (AMD EPYC, Intel Xeon).", "searches for lower electronic states, and single points in r²SCAN, PBEsol and RPBE, in our DFT code, 10 runs (112 to 113 atoms): 43 to 137 s each on one H100.", "r²SCAN relaxation of an element's crystal in our DFT code (2 atoms): 18 s on 8 vCPUs (AMD EPYC).", "PBEsol relaxation of an element's crystal in our DFT code (2 atoms): 12 s on 8 vCPUs (AMD EPYC).", "RPBE relaxation of an element's crystal in our DFT code (2 atoms): 13 s on 8 vCPUs (AMD EPYC).", "searches for lower electronic states, and single points in r²SCAN, PBEsol and RPBE, in our DFT code, 2 runs (112 atoms): 42 to 57 s each on one H200."]}